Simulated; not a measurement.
{"formula": "MgIrNbO6", "space_group": "P4_2nm", "property": "electric field gradients and quadrupole couplings", "method": {"name": "r²SCAN", "program": "dft", "known_error": "These runs use the DFT code's usual PAW data, as the ground state did."}, "notes": ["The gradients are for atoms at rest. Vzz is the tensor's principal value of largest size. A coupling is the size of eQVzz/h, for the isotope's tabulated quadrupole moment Q (Stone, IAEA, INDC(NDS)-0833, 2021). A site's number counts its element's sites in the structure's order.", "Spin–orbit coupling is left out, which can move the gradients at and beside Ir. In our tests it moved some heavy elements' by next to nothing, and Bi's in Bi₂Se₃ by over half.", "The gradients are those of the magnetic state, whose order, uneven filling of the orbitals or slight distortion can give a site a gradient or an asymmetry that the structure's symmetry forbids. Where it makes a site's atoms differ, the largest is given. An NQR line leaves out the hyperfine field of that order, which would split it.", "The gradient at Ir depends on how its open d shell is filled, which spin–orbit coupling, left out here, can change. In our tests on four salts of Fe with nearly degenerate d orbitals, the splittings were mostly 1.6 to 3 times too large.", "The remaining notes are on the crystal's structure and ground state.", "The magnetic orders were compared without spin–orbit coupling, which is strong on Ir, and can change which is lowest.", "r²SCAN can choose the wrong magnetic order, or give one to a crystal that really has none."], "caution": "The crystal's structure or ground state is in some doubt; see the notes after the results.", "structure": {"cell": {"a": 4.646, "c": 9.26}, "sites": [["Mg", "2a", 0, 0, 0], ["Ir", "2a", 0, 0, 0.3314], ["Nb", "2a", 0, 0, 0.6641], ["O", "4c", 0.1899, 0.1899, 0.4991], ["O", "4c", 0.1993, 0.1993, 0.1736], ["O", "4c", 0.2085, 0.2085, 0.8244]], "relaxed_in": "r²SCAN", "starting_structure": "a calculated one from the Alexandria database"}, "values": {"sites": {"Mg": {"Vzz_1e21_V_per_m2": -1.03, "asymmetry": 0.73, "isotope": "25Mg", "quadrupole_coupling_size_MHz": 4.97, "highest_NQR_line_MHz": 1.38}, "Ir": {"Vzz_1e21_V_per_m2": 25.0, "asymmetry": 0.22, "Vzz_axis": "at right angles to c (towards a neighbouring O)", "isotope": "191Ir", "quadrupole_coupling_size_MHz": 493, "highest_NQR_line_MHz": 249}, "Nb": {"Vzz_1e21_V_per_m2": 7.03, "asymmetry": 0.52, "isotope": "93Nb", "quadrupole_coupling_size_MHz": 54.4, "highest_NQR_line_MHz": 8.86}, "O1": {"Vzz_1e21_V_per_m2": 7.64, "asymmetry": 0.18, "isotope": "17O", "quadrupole_coupling_size_MHz": 4.73, "highest_NQR_line_MHz": 1.41}, "O2": {"Vzz_1e21_V_per_m2": 7.82, "asymmetry": 0.15, "isotope": "17O", "quadrupole_coupling_size_MHz": 4.84, "highest_NQR_line_MHz": 1.44}, "O3": {"Vzz_1e21_V_per_m2": 7.0, "asymmetry": 0.26, "isotope": "17O", "quadrupole_coupling_size_MHz": 4.33, "highest_NQR_line_MHz": 1.28}}}, "ground_state": {"method": "r²SCAN", "program": "dft", "energy_above_hull_meV_per_atom": 86, "magnetic_order": "antiferromagnetic"}, "notes_on_the_results": {"notes": ["By Löwdin's projections in the DFT code, Ir's d orbitals hold 6.72 electrons, and dxy + dx²−y² − (dxz + dyz)/2 − dz² is +0.50, with z along the axis of Vzz. These counts move charge from anions to cations, so they compare only between sites with like neighbours, and to about 0.03 electron. A positive imbalance makes Vzz more positive, but uneven p orbitals, which aren't counted, often outweigh it.", "The gradient at Ir is less sure than the known error says.", "The remaining notes are on the crystal's structure and ground state.", "Without a U, the gap in r²SCAN of a compound with moments on an open d shell can be several times too narrow.", "By the formula's charges, its Ir has four 5d electrons, and in an octahedron spin–orbit coupling usually leaves such an ion with no moment (J = 0). So the real crystal may well have no moments on Ir, and no order of them. In our tests K₂OsBr₆ and Ba₂YIrO₆ kept their moments even with the coupling, though both are really non-magnetic (Warzanowski et al., doi:10.1103/PhysRevB.108.125120, 2023; and Hammerath et al., arXiv:1707.06027, 2017).", "We don't give the band gap with spin–orbit coupling, which is in doubt."]}, "run_times": {"this_property": ["r²SCAN single point with electric field gradients (36 atoms, 100 k-points, spin-polarised): 4.8 min on 4 vCPUs (Intel Xeon).", "r²SCAN single point (36 atoms, 100 k-points, spin-polarised): 40 s on 16 vCPUs (AMD EPYC).", "Together these used 30 vCPU-minutes."]}}